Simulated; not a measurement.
{"formula": "TiVO4", "space_group": "Cm", "property": "Raman spectrum", "method": {"name": "harmonic modes at Γ, from force constants by displacements in r²SCAN+U", "program": "The DFT code, with our own scripts for the modes and their symmetries", "known_error": "In our tests on 11 magnets with a gap, ten of them with a U, half of 62 measured Raman lines were met within 1.2%, and nine in ten within 3.8%."}, "notes": ["Only a few kinds of bond are examined in naming a mode's motion, so it may also stretch others.", "Scattering by magnons is left out.", "The remaining notes are on the crystal's structure and ground state.", "r²SCAN+U can choose the wrong magnetic order, or give one to a crystal that really has none.", "A U can give moments to a compound with one d electron that really has none, as it does the metal SrVO₃, and VO₂, whose ions really pair."], "values": {"lines_allowed_by_symmetry": 15, "strongest_line_cm-1": null, "strongest_line_percent_of_area": null, "strongest_line_efficiency_1e-9_per_cm_per_sr": null, "total_efficiency_1e-9_per_cm_per_sr": null, "lines": [{"frequency_cm-1": 174, "symmetry": "A″", "kinetic_energy_and_motion": "Ti 55%, V 29%, O 16%"}, {"frequency_cm-1": 184, "symmetry": "A′", "kinetic_energy_and_motion": "Ti 54%, V 36%"}, {"frequency_cm-1": 220, "symmetry": "A′", "kinetic_energy_and_motion": "O 93%"}, {"frequency_cm-1": 222, "symmetry": "A″", "kinetic_energy_and_motion": "O 88%"}, {"frequency_cm-1": 287, "symmetry": "A′", "kinetic_energy_and_motion": "O 60%, Ti 30%"}, {"frequency_cm-1": 310, "symmetry": "A″", "kinetic_energy_and_motion": "O 65%, V 30%"}, {"frequency_cm-1": 348, "symmetry": "A′", "kinetic_energy_and_motion": "O 67%, Ti 21%"}, {"frequency_cm-1": 404, "symmetry": "A′", "kinetic_energy_and_motion": "V 60%, O 31%; stretches V–O"}, {"frequency_cm-1": 451, "symmetry": "A″", "kinetic_energy_and_motion": "O 92%; stretches V–O"}, {"frequency_cm-1": 472, "symmetry": "A′", "kinetic_energy_and_motion": "O 93%"}, {"frequency_cm-1": 516, "symmetry": "A′", "kinetic_energy_and_motion": "O 89%"}, {"frequency_cm-1": 545, "symmetry": "A′", "kinetic_energy_and_motion": "O 93%; stretches V–O"}, {"frequency_cm-1": 585, "symmetry": "A′", "kinetic_energy_and_motion": "O 93%"}, {"frequency_cm-1": 627, "symmetry": "A″", "kinetic_energy_and_motion": "O 99%; stretches V–O"}, {"frequency_cm-1": 698, "symmetry": "A′", "kinetic_energy_and_motion": "O 93%; stretches V–O"}], "optical_modes_by_where_symmetry_allows_them": {"Raman and infrared": "10A′ + 5A″"}}, "structure": {"cell": {"a": 10.226, "b": 3.829, "c": 3.694, "beta": 110.49}, "sites": [["Ti", "2a", 0, 0, 0], ["V", "2a", 0.263, 0, 0.7097], ["O", "2a", 0.0526, 0, 0.5463], ["O", "2a", 0.223, 0, 0.214], ["O", "2a", 0.4612, 0, 0.9515], ["O", "2a", 0.8012, 0, 0.7953]], "relaxed_in": "r²SCAN+U (U = 1.4 eV on Ti and 1 eV on V)", "starting_structure": "a calculated one from the Materials Project"}, "ground_state": {"method": "r²SCAN+U", "program": "dft", "energy_above_hull_meV_per_atom": 28, "magnetic_order": "ferromagnetic"}, "notes_on_the_results": {"notes": ["The lines' areas aren't calculated. The DFT code gives a magnet's only in a GGA, and in PBEsol without a U this one has no gap, or almost none.", "A separate calculation of its harmonic spectrum, by frozen waves, found no imaginary mode at its own wavevectors.", "The remaining notes are on the crystal's structure and ground state.", "Another structure of this formula, one from Alexandria in space group C2/m, lies 23 meV per atom below the crystal."]}, "run_times": {"this_property": ["r²SCAN+U finite-difference Γ-point phonons with their ground state (6 atoms, 336 k-points, spin-polarised): 5.0 min on 16 vCPUs (AMD EPYC).", "PBEsol single point (6 atoms, 120 k-points, spin-polarised): 9 s on 4 vCPUs (Intel Xeon).", "Together these used 80 vCPU-minutes."]}}